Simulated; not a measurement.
{"formula": "Ca3Ag2Ga2", "space_group": "Pbcm", "property": "orbital make-up of the electronic states", "method": {"name": "r²SCAN, with Löwdin's projections of the states", "program": "our DFT code", "known_error": "In our tests on 61 crystals, our DFT code and VASP agreed within 0.05 eV on a centre and 1 point on a share nine times in ten, but another choice of orbitals often changes a share by 10 to 60% of itself, and typically moves a centre by 0.1 eV, or by 0.3 for an early metal's d and 0.7 for a metal's p."}, "notes": ["Our DFT code projects the states on free atoms' orbitals, made orthogonal by Löwdin's method, and our own script averages over energy, so counts and shares are approximate.", "A shell's centre is the mean energy of the middle 80% of its filled states, over all its element's atoms, and its marks are the means around their 10% and 90% points. Its count includes its share of the bonds, so a formally empty shell has one too.", "Energies are from the Fermi level, and states are counted down to −12 eV, or −17 for Ga 4s and Ga 4p. A shell may have gaps between its marks, so its centre is a mean and needn't be a level. Weight in a distant band can pull a mark far out, and the centre too.", "Densities of states are of both spins, and are converged to about 5%, except beside narrow peaks and in dips. Those at the Fermi level are averaged over about 0.1 eV, so beside a steep edge they take in its tail.", "The rest of the states lies in shells that aren't named, such as most elements' outer s, or in no orbital, as between the atoms. Most metals' empty p shells aren't projected on, so their neighbours' counts and shares take in part of that weight.", "The empty d shell of Ca is projected on for the shares, and not for the counts.", "The d shell of Ca is wide enough to take in part of the neighbours' states, so its weight at the Fermi level can be too high."], "values": {"filled_shells": {"Ag 4d": {"electrons_per_atom": 9.8, "centre_eV": -5.32, "lower_mark_eV": -6.0, "upper_mark_eV": -4.9}, "Ga 4s": {"electrons_per_atom": 1.6, "centre_eV": -6.15, "lower_mark_eV": -7.6, "upper_mark_eV": -2.2}, "Ga 4p": {"electrons_per_atom": 3.3, "centre_eV": -1.66, "lower_mark_eV": -4.5, "upper_mark_eV": -0.3}}, "states_at_the_fermi_level_per_eV_per_atom": 0.47, "mean_states_per_eV_per_atom_in_ranges_from_the_fermi_level": {"−1.5 to 0 eV": 0.47, "−0.3 to 0 eV": 0.49, "0 to 0.3 eV": 0.55, "0 to 1.5 eV": 0.58}, "shares_at_the_fermi_level_percent": {"Ga 4p": 47, "Ca 3d": 35, "Ag 4d": 4, "Ga 4s": 1, "the rest": 12}, "states_at_the_fermi_level_per_eV_per_atom_of_its_element": {"Ca 3d": 0.39, "Ag 4d": 0.074, "Ga 4s": 0.025, "Ga 4p": 0.78}}, "structure": {"cell": {"a": 5.812, "b": 8.306, "c": 14.007}, "sites": [["Ca", "4d", 0.1517, 0.2524, 0.25], ["Ca", "8e", 0.3675, 0.6109, 0.1041], ["Ag", "8e", 0.1207, 0.5378, 0.5903], ["Ga", "4c", 0.1611, 0.25, 0], ["Ga", "4d", 0.3469, 0.9029, 0.25]], "relaxed_in": "r²SCAN", "starting_structure": "a calculated one from the Alexandria database"}, "ground_state": {"method": "r²SCAN", "program": "our DFT code", "energy_above_hull_meV_per_atom": 23, "magnetic_order": "none"}, "notes_on_the_results": {"notes": ["Within 1.5 eV of the Fermi level the density of states, per eV and atom and averaged over about 0.1 eV, is highest (0.74) at +1.25 eV. Within 1.5 eV of the Fermi level it is lowest (0.34) at −1.40 eV."]}, "run_times": {"this_property": ["Our DFT code, r²SCAN single point with density of states, 2 runs (28 atoms, 90 k-points, 480-point k-mesh for the density of states): 4.7 to 4.8 min each on 16 vCPUs (Intel Xeon).", "Of these, the runs added for the analysis of the shells (methods run: r²SCAN) used 76 vCPU-minutes.", "Of these, the runs added for the analysis of the Fermi level (methods run: r²SCAN) used 75 vCPU-minutes.", "A calculation may also rest on runs that weren't added for it."]}}